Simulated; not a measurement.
{"material": "amorphous B₆₁C₂₇N₁₂ at 1.921 g/cm³", "family": "covalent amorphous films", "design": {"base": "B", "second": "C", "second_percent": 27, "third": "N", "third_percent": 12, "fourth": null, "fourth_percent": 0, "packing": 65}, "nominal_atomic_percent": {"B": 61.0, "C": 27.0, "N": 12.0}, "method": "One cell of this glass, which learned potentials quenched from the melt and DFT then relaxed. One cell's values scatter about the glass's. Springs hindered gas molecules from forming while it was hot, and where there is Si they also hinder any O from bonding to C or H. The density is an input. So fast a quench leaves far more dangling bonds than a real film has, and the composition may really crystallise or unmix. VASP then calculated the cells in r²SCAN+rVV10 at one k-point, without spin. A cell counts as relaxed if no force is over 0.15 eV/Å. A learned potential proposes how the ions follow a strain or a field, and directions in which it slides are pinned. That can leave one cell's modulus a fifth too high. The moduli are Voigt's averages, an upper bound. Neighbours are counted within 0.4 Å of the sum of their covalent radii but not across four-membered rings, and their means are over the atoms other than hydrogen. The mean bond length averages each kind of bond's median, and leaves out bonds to hydrogen. The formation energy is from the elements' crystals and molecules, whose runs had their own cutoff and k-meshes, with no correction. The electrons' responses are plain r²SCAN's. The spectrum is of independent electrons on a finer mesh, with the empty bands raised by HSE06's shift. The index is at 633 nm, from ε∞ in a finite field, with that spectrum's dispersion. A defect's absorption can pull a cell's index below √ε∞.", "check_against_measurements": {"summary": "Against measurements on deposited films, at their measured densities, this method's mean error, and its root-mean-square error in a change, were: Young's modulus 15% high and 31% (9 cases, and 4 with no value); index 31% high and 76% (10 cases, and 7 with no value); dielectric constant κ 4% low and 23% (13 cases, and 1 with no value). Over amorphous materials of all sorts, they were 1% high and 2% for 50 bond lengths, and 1% high and 13% for 53 coordination numbers. The index did no better than predicting no change. No formation energy or thermal conductivity was compared.", "properties": {"Young's modulus": {"bar": "missed, with an error in a change of 31%, against a bar of 22% and 143% for predicting no change", "least_change_taken_as_resolved": "37%"}, "dielectric constant κ": {"bar": "missed, with an error in a change of 23%, against a bar of 15% and 40% for predicting no change", "least_change_taken_as_resolved": "27%"}, "mean bond length": {"bar": "missed, with an error in a change of 2.7% among films, against a bar of 2% and 22% for predicting no change", "least_change_taken_as_resolved": "4%"}, "mean coordination number": {"bar": "missed, with an error in a change of 13% (15% among films), against a bar of 10% and 69% for predicting no change", "least_change_taken_as_resolved": "17%"}}, "failed": {"refractive index": "an error in a change of 76%, against a bar of 3.5% and 18% for predicting no change"}}, "atoms_in_the_cell": {"B": 62, "C": 27, "N": 12}, "density_g_per_cm3": 1.921, "youngs_modulus_gpa": 198.85, "mean_coordination": 3.842, "mean_bond_length_angstrom": 1.643, "formation_energy_ev_per_atom": 0.081, "pressure_gpa": -6.188, "bulk_modulus_gpa": 137.284, "shear_modulus_gpa": 78.997, "failures": [], "structure_from_the_learned_potential": {"cubic_cell_side_angstrom": 10.017, "positions_angstrom": {"B": [[5.902, 1.369, 1.759], [6.22, 8.636, 9.314], [8.0, 0.002, 4.856], [8.032, 3.242, 9.917], [4.007, 7.507, 5.01], [9.943, 3.705, 4.911], [7.906, 6.857, 8.149], [6.903, 2.666, 1.203], [7.125, 5.177, 2.677], [8.266, 5.848, 1.391], [3.359, 0.454, 3.563], [6.469, 2.555, 5.377], [3.493, 3.192, 2.604], [6.568, 5.474, 1.064], [6.35, 3.982, 0.103], [3.065, 3.514, 9.039], [1.87, 1.904, 5.192], [4.087, 1.487, 9.874], [1.737, 1.147, 9.806], [8.996, 6.168, 4.715], [7.826, 9.738, 3.264], [2.897, 3.126, 7.254], [7.77, 9.613, 7.623], [5.72, 3.956, 7.421], [9.09, 5.011, 6.867], [8.88, 2.341, 8.783], [4.281, 5.723, 2.202], [0.432, 2.736, 6.996], [5.002, 4.166, 9.059], [2.145, 9.4, 8.32], [6.952, 4.342, 8.481], [8.411, 1.341, 3.639], [3.661, 5.466, 6.471], [5.995, 4.064, 1.867], [5.709, 7.232, 1.404], [9.347, 6.737, 6.315], [7.376, 3.461, 2.809], [3.096, 7.67, 7.224], [2.488, 9.614, 5.858], [7.765, 8.366, 4.113], [9.648, 6.148, 8.132], [7.126, 6.847, 0.465], [8.565, 7.584, 1.287], [4.566, 9.461, 1.518], [9.228, 4.44, 0.787], [0.996, 4.035, 3.49], [3.842, 7.854, 9.595], [9.778, 9.213, 9.616], [8.662, 2.946, 1.647], [4.309, 3.793, 6.462], [8.783, 4.56, 2.562], [1.883, 4.838, 1.175], [4.416, 2.856, 8.009], [5.83, 0.866, 7.881], [2.302, 5.834, 8.671], [2.27, 2.285, 1.64], [5.543, 5.37, 4.932], [3.594, 4.989, 9.721], [9.002, 0.096, 1.932], [0.792, 2.166, 2.699], [0.361, 0.207, 7.81], [6.692, 1.107, 3.207]], "C": [[7.638, 6.912, 4.248], [0.788, 5.633, 9.06], [6.406, 6.13, 3.76], [4.448, 7.951, 3.576], [4.547, 4.23, 2.42], [9.154, 7.633, 7.538], [9.128, 8.91, 1.007], [3.108, 5.805, 1.121], [7.247, 2.379, 3.984], [4.487, 1.004, 1.296], [7.509, 0.347, 6.241], [4.086, 9.147, 2.995], [5.082, 8.395, 0.47], [1.941, 3.767, 2.286], [9.372, 1.589, 2.3], [1.136, 9.926, 9.434], [0.597, 4.972, 0.243], [9.208, 9.096, 8.079], [0.886, 2.621, 4.249], [2.641, 2.266, 0.008], [6.536, 1.334, 6.454], [5.296, 6.93, 2.864], [3.196, 6.487, 9.857], [3.565, 1.596, 2.448], [5.659, 3.91, 5.704], [9.654, 4.902, 3.907], [8.009, 5.344, 7.88]], "N": [[9.767, 3.831, 6.339], [1.839, 2.464, 6.592], [4.407, 6.147, 5.425], [9.781, 1.804, 7.924], [3.217, 8.32, 5.916], [1.63, 9.834, 7.056], [6.521, 9.697, 8.384], [7.05, 7.449, 9.175], [2.854, 6.246, 7.341], [4.725, 1.483, 8.549], [3.271, 8.511, 8.42], [2.623, 0.643, 4.843]]}}, "structure_relaxed_by_dft": {"cubic_cell_side_angstrom": 10.017, "positions_angstrom": {"B": [[5.901, 1.398, 1.725], [6.224, 8.647, 9.314], [7.941, 9.934, 4.867], [8.14, 3.253, 10.011], [4.031, 7.513, 5.035], [9.98, 3.747, 4.967], [7.941, 6.864, 8.072], [6.933, 2.697, 1.177], [7.13, 5.187, 2.703], [8.276, 5.948, 1.483], [3.313, 0.422, 3.568], [6.445, 2.522, 5.366], [3.472, 3.178, 2.584], [6.581, 5.553, 1.147], [6.477, 4.077, 0.082], [3.018, 3.539, 9.018], [1.86, 1.865, 5.218], [4.05, 1.481, 9.854], [1.778, 1.124, 9.792], [9.01, 6.159, 4.685], [7.767, 9.758, 3.243], [2.885, 3.126, 7.198], [7.767, 9.649, 7.651], [5.588, 4.073, 7.332], [9.101, 5.001, 6.953], [8.926, 2.368, 8.842], [4.201, 5.67, 2.244], [0.423, 2.727, 7.036], [5.138, 4.223, 8.93], [2.157, 9.366, 8.342], [6.74, 4.551, 8.41], [8.407, 1.326, 3.65], [3.694, 5.447, 6.47], [5.991, 4.077, 1.842], [5.633, 7.188, 1.403], [9.337, 6.68, 6.342], [7.367, 3.47, 2.795], [3.131, 7.649, 7.251], [2.486, 9.592, 5.897], [7.725, 8.39, 4.076], [9.76, 6.224, 8.059], [7.105, 6.698, 0.253], [8.722, 7.583, 1.403], [4.565, 9.454, 1.515], [9.232, 4.502, 0.79], [1.047, 4.024, 3.536], [3.875, 7.801, 9.613], [9.764, 9.197, 9.64], [8.684, 2.956, 1.693], [4.254, 3.755, 6.399], [8.796, 4.574, 2.576], [1.828, 4.821, 1.151], [4.382, 2.879, 7.988], [5.825, 0.898, 7.906], [2.352, 5.755, 8.643], [2.348, 2.308, 1.579], [5.563, 5.349, 4.933], [3.616, 4.937, 9.702], [8.993, 0.145, 1.979], [0.782, 2.313, 2.756], [0.375, 0.209, 7.848], [6.68, 1.094, 3.176]], "C": [[7.647, 6.91, 4.184], [0.829, 5.637, 9.013], [6.386, 6.122, 3.762], [4.427, 7.948, 3.591], [4.532, 4.178, 2.391], [9.227, 7.655, 7.543], [9.132, 8.924, 1.034], [3.081, 5.737, 1.13], [7.232, 2.376, 3.957], [4.458, 0.985, 1.259], [7.467, 0.317, 6.263], [4.067, 9.136, 2.988], [5.118, 8.372, 0.489], [1.856, 3.702, 2.245], [9.436, 1.614, 2.343], [1.138, 9.91, 9.46], [0.591, 5.011, 0.213], [9.194, 9.112, 8.103], [0.913, 2.661, 4.314], [2.617, 2.3, 9.98], [6.51, 1.32, 6.467], [5.247, 6.894, 2.869], [3.28, 6.417, 9.861], [3.468, 1.535, 2.425], [5.668, 3.885, 5.666], [9.69, 4.926, 3.908], [7.912, 5.353, 7.807]], "N": [[9.773, 3.829, 6.384], [1.811, 2.421, 6.62], [4.448, 6.147, 5.438], [9.775, 1.788, 7.961], [3.241, 8.314, 5.95], [1.624, 9.799, 7.08], [6.54, 9.75, 8.46], [7.028, 7.436, 9.083], [2.899, 6.229, 7.342], [4.705, 1.521, 8.541], [3.263, 8.475, 8.468], [2.602, 0.62, 4.86]]}}, "run_times": ["melt and quenches on learned NEPs in LAMMPS, and an anneal on PET-MAD-S 1.6, 6 runs (99 to 101 atoms): 5,106 to 7,591 s each on 4 vCPUs (AMD EPYC).", "r²SCAN+rVV10 relaxation in VASP, 6 runs (99 to 101 atoms): 348 to 1,433 s each on 16 vCPUs (AMD EPYC, Intel Xeon).", "r²SCAN response to a field in VASP, 4 runs (99 to 101 atoms): 980 to 2,108 s each on 16 vCPUs (AMD EPYC, Intel Xeon).", "r²SCAN response to a field in VASP (again, by damped steps, as the Born charges had missed their sum rule), with no result, 2 runs: 3,790 to 8,478 s each on 16 vCPUs (AMD EPYC).", "r²SCAN+rVV10 force constants in VASP, 4 runs (99 to 101 atoms): 415 to 826 s each on 16 vCPUs (AMD EPYC, Intel Xeon).", "r²SCAN+rVV10 elastic constants in VASP, 6 runs (99 to 101 atoms): 499 to 1,348 s each on 16 vCPUs (AMD EPYC, Intel Xeon).", "HSE06 levels in VASP, 4 runs (99 to 101 atoms): 74 to 102 s each on 16 vCPUs (AMD EPYC).", "r²SCAN optical spectrum in VASP, 4 runs (99 to 101 atoms): 174 to 448 s each on 16 vCPUs (AMD EPYC, Intel Xeon).", "r²SCAN response to a field in VASP (again, by damped steps, as the Born charges had missed their sum rule), 2 runs (101 atoms): 2,928 to 6,886 s each on 16 vCPUs (AMD EPYC)."]}